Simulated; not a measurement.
{"formula": "Ce5Rh4", "space_group": "Pnma", "property": "relaxed structure and formation energy", "method": {"name": "r²SCAN", "program": "dft", "known_error": "On alloys and other crystals with few anions or none in our tests, it missed measured formation enthalpies by 0.05 eV per atom and volumes by 1.5% on average. Its competing phases and elements may have used any of our builds. Put on one zero, their energies agreed within 0.13 meV per atom in nine of ten, but about one magnetic run in fifty ended in another state."}, "notes": ["The hull is built from a list of measured and predicted phases of these elements, in the same method. Most of those were relaxed by a learned potential and then loosely by DFT, which in a few left the potential's cell as it was.", "In our tests the cohesive energies of 22 transition metals missed by 0.4 eV per atom on average, and a compound carries its elements' errors in proportion.", "The states at the Fermi level are averaged over about 0.1 eV.", "A label such as Ce1 counts that element's sites, in the structure's order.", "The formation energy is relative to fcc Ce and fcc Rh.", "Our list of phases has no other structure of this formula, so none was compared.", "r²SCAN leaves the 4f electron of trivalent Ce at the Fermi level, which can make an insulator a metal. A partly filled 4f shell has several states in r²SCAN, and a calculation can end in one that is up to 0.1 eV per atom above the lowest.", "r²SCAN can give a metal moments that are too large, or that the real one lacks, and can choose the wrong order.", "The moment on Ce is the spin alone, without the orbital moment, which opposes the spin and is usually larger."], "caution": "Some of these results are doubtful; see the notes after them.", "values": {"formation_energy_eV_per_atom": -0.705, "energy_above_hull_meV_per_atom": 11, "cohesive_energy_eV_per_atom": 5.33, "band_gap_eV": 0.0, "states_at_fermi_level_per_eV_per_atom": 1.56, "unenhanced_sommerfeld_coefficient_mJ_per_K2_per_mol_of_atoms": 3.69, "density_g_per_cm3": 8.89, "volume_Å3_per_atom": 23.07, "magnetic_order": "ferromagnetic", "kind_of_order_is_decided_in_this_method": false, "net_moment_μB_per_formula_unit": 4.52, "dimensions_of_bonding": 3, "is_polar": false, "nearest_neighbours_Å": {"Ce–Rh": 2.67, "Rh–Rh": 2.82}, "neighbours": {"Ce1": "6 Rh at 2.67 to 3.23 Å and 8 Ce (2 at 3.45, 2 at 3.51 and 4 at 3.54 Å)", "Ce2": "7 Rh at 2.89 to 3.31 Å and 10 Ce at 3.45 to 4.04 Å", "Ce3": "6 Rh at 2.77 to 3.05 Å and 10 Ce at 3.51 to 4.04 Å", "Rh1": "1 Rh at 2.82 Å and 8 Ce at 2.83 to 3.31 Å", "Rh2": "8 Ce at 2.67 to 3.31 Å and 1 Rh at 2.82 Å", "Rh3": "8 Ce at 2.77 to 3.24 Å and 1 Rh at 3.06 Å"}, "lowest_mixture_of_other_formulas": [{"formula": "Ce4Rh3", "space_group": "I-43d", "share_of_atoms": 0.778, "formation_energy_eV_per_atom": -0.693, "structure_is_by_analogy": true}, {"formula": "CeRh", "space_group": "Cmcm", "share_of_atoms": 0.222, "formation_energy_eV_per_atom": -0.794, "structure_is_from": "the Materials Project"}], "energy_above_that_mixture_meV_per_atom": 11}, "measured": ["Measured at an unlisted temperature: a = 7.434 Å, b = 14.860 Å and c = 7.604 Å (Raman, Journal of the Less-Common Metals 48, 111, 1976; COD 1525134). The relaxed volume is 1.1% smaller. In the measured cell, the relaxed fractional coordinates put every atom within 0.16 Å of its measured place.", "Measured: Sommerfeld coefficient 50 mJ/(K²·mol of atoms) (per Ce atom, from above the ordering temperature).", "Measured: band gap 0 eV (a metal, no gap).", "Measured: volume 23.33 Å³/atom (diffraction)."], "structure": {"cell": {"a": 7.428, "b": 14.87, "c": 7.521}, "sites": [["Ce", "4c", 0.181, 0.25, 0.0281], ["Ce", "8d", 0.0141, 0.592, 0.6781], ["Ce", "8d", 0.1636, 0.6208, 0.1646], ["Rh", "4c", 0.0269, 0.25, 0.6294], ["Rh", "4c", 0.2958, 0.25, 0.3651], ["Rh", "8d", 0.1883, 0.0355, 0.9572]], "relaxed_in": "r²SCAN", "before_relaxation": {"source": "a measured one from the Crystallography Open Database", "space_group": "Pnma", "cell": {"a": 7.434, "b": 14.86, "c": 7.604}, "sites": [["Ce", "4c", 0.18, 0.25, 0.026], ["Ce", "8d", 0.009, 0.587, 0.682], ["Ce", "8d", 0.162, 0.62, 0.16], ["Rh", "4c", 0.027, 0.25, 0.612], ["Rh", "4c", 0.3, 0.25, 0.365], ["Rh", "8d", 0.183, 0.043, 0.971]]}}, "notes_on_the_results": {"notes": ["DFT reaches this structure both by itself and after a learned potential has taken the relaxation's first steps. No distortion of lower symmetry was looked for, except any that an order of spins or orbitals brings, so the crystal may be unstable against one.", "The relaxed crystal is itself among the listed phases, one from the Materials Project, and the Materials Project or the COD lists a sample in its space group.", "The magnetic order is undecided, since the lowest states are too close to rank with confidence."]}, "run_times": {"relaxation_and_ground_state": ["The learned potential PET-MAD, first guess at the structure, which DFT may not use (36 atoms): 15 s on 4 vCPUs (AMD EPYC).", "r²SCAN single point, 51 runs: from 28 s (36 atoms, 18 k-points, spin-polarised) to 22 min (36 atoms, 48 k-points, spin-polarised, light settings) on 16 vCPUs, summing to 5.3 h.", "r²SCAN relaxation, 3 runs (36 atoms, spin-polarised): from 1.9 min (48 k-points, 7 steps) to 13 min (48 k-points, 9 steps) on 16 vCPUs, summing to 16 min.", "r²SCAN single point, with its SCF unconverged, 37 runs (36 atoms, 48 k-points, spin-polarised, light settings): 7.4 to 50 min each on 16 vCPUs, summing to 17 h.", "r²SCAN single point, 37 runs (36 atoms, 48 k-points, spin-polarised, light settings): 21 min to 3.1 h each on 32 vCPUs, summing to 46 h.", "r²SCAN single point, unfinished (36 atoms, 48 k-points, spin-polarised, light settings): 5.0 h on 32 vCPUs (Intel Xeon).", "r²SCAN single point with band energies (36 atoms, 144 k-points, bands at 84 k-points, spin-polarised): 6.7 min on 16 vCPUs (Intel Xeon).", "Together these used 1983 vCPU-hours."]}}